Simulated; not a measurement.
{"formula": "SrCuSn2Se4", "space_group": "Cmcm", "property": "electric field gradients and quadrupole couplings", "method": {"name": "r²SCAN+rVV10", "program": "dft", "known_error": "In our tests on 74 crystals, 83 quadrupole couplings of various elements lay typically 10% from the measured ones, and within 25% four times in five, though small ones can be far off."}, "notes": ["The gradients are for atoms at rest. Vzz is the tensor's principal value of largest size. A coupling is the size of eQVzz/h, for the isotope's tabulated quadrupole moment Q (Stone, IAEA, INDC(NDS)-0833, 2021). A site's number counts its element's sites in the structure's order.", "Spin–orbit coupling is left out, which can move the gradients at and beside Sn. In our tests it moved some heavy elements' by next to nothing, and Bi's in Bi₂Se₃ by over half."], "caution": "Some of these results are doubtful; see the notes after them.", "structure": {"cell": {"a": 4.157, "b": 13.465, "c": 14.368}, "sites": [["Sr", "4c", 0, 0.1081, 0.25], ["Cu", "4c", 0, 0.8433, 0.25], ["Sn", "8f", 0, 0.3663, 0.0573], ["Se", "4a", 0, 0, 0], ["Se", "4c", 0, 0.4349, 0.25], ["Se", "8f", 0, 0.2759, 0.6218]], "relaxed_in": "r²SCAN+rVV10", "starting_structure": "a calculated one from the Alexandria database"}, "values": {"sites": {"Sr": {"Vzz_1e21_V_per_m2": 3.05, "asymmetry": 0.93, "isotope": "87Sr", "quadrupole_coupling_size_MHz": 22.5, "highest_NQR_line_MHz": 3.47}, "Cu": {"Vzz_1e21_V_per_m2": -2.25, "asymmetry": 0.6, "Vzz_axis": "along a", "isotope": "63Cu", "quadrupole_coupling_size_MHz": 12.0, "highest_NQR_line_MHz": 6.34}, "Sn": {"Vzz_1e21_V_per_m2": -2.16, "asymmetry": 0.76}, "Se1": {"Vzz_1e21_V_per_m2": -23.9, "asymmetry": 0.12}, "Se2": {"Vzz_1e21_V_per_m2": 13.6, "asymmetry": 0.65}, "Se3": {"Vzz_1e21_V_per_m2": 7.89, "asymmetry": 0.22}}}, "ground_state": {"method": "r²SCAN+rVV10", "program": "dft", "energy_above_hull_meV_per_atom": 70, "magnetic_order": "none"}, "notes_on_the_results": {"notes": ["By Löwdin's projections, Cu's d orbitals hold 9.80 electrons, and dxy + dx²−y² − (dxz + dyz)/2 − dz² is −0.02, with z along the axis of Vzz. These counts move charge from anions to cations, so they compare only between sites with like neighbours, and to about 0.03 electron. A positive imbalance makes Vzz more positive, but uneven p orbitals, which aren't counted, often outweigh it.", "At Sr, Sn, Se1, Se2 and Se3, a coarser mesh of k-points may change the gradient by up to a quarter, or by 0.04 × 10²¹ V/m² where it is small.", "Where the asymmetry is near 1, Vzz's sign and axis say little."]}, "run_times": {"this_property": ["r²SCAN+rVV10 single point with electric field gradients, 2 runs (16 atoms): 29 s (240 k-points) and 39 s (450 k-points) on 16 vCPUs (Intel Xeon).", "r²SCAN+rVV10 single point (16 atoms, 240 k-points): 43 s on 16 vCPUs (Intel Xeon).", "Together these used 30 vCPU-minutes."]}}